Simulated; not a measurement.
{"formula": "YScPd6", "space_group": "P4/mmm", "property": "orbital make-up of the electronic states", "method": {"name": "r²SCAN, with Löwdin's projections of the states", "program": "our DFT code", "known_error": "In our tests on 61 crystals, our DFT code and VASP agreed within 0.05 eV on a centre and 1 point on a share nine times in ten, but another choice of orbitals often changes a share by 10 to 60% of itself, and typically moves a centre by 0.1 eV, or by 0.3 for an early metal's d and 0.7 for a metal's p."}, "notes": ["Our DFT code projects the states on free atoms' orbitals, made orthogonal by Löwdin's method, and our own script averages over energy, so counts and shares are approximate.", "A shell's centre is the mean energy of the middle 80% of its filled states, over all its element's atoms, and its marks are the means around their 10% and 90% points. Its count includes its share of the bonds, so a formally empty shell has one too.", "Energies are from the Fermi level, and states are counted down to −12 eV, or −17 for Y 4d and Sc 3d. A shell may have gaps between its marks, so its centre is a mean and needn't be a level. Weight in a distant band can pull a mark far out, and the centre too.", "Densities of states are of both spins, and are converged to about 5%, except beside narrow peaks and in dips. Those at the Fermi level are averaged over about 0.1 eV, so beside a steep edge they take in its tail.", "The rest of the states lies in shells that aren't named, such as most elements' outer s, or in no orbital, as between the atoms. Most metals' empty p shells aren't projected on, so their neighbours' counts and shares take in part of that weight.", "The d shells of Y and Sc are wide enough to take in part of the neighbours' states, so their weight in the filled states and at the Fermi level can be too high."], "values": {"filled_shells": {"Y 4d": {"electrons_per_atom": 2.0, "centre_eV": -2.77, "lower_mark_eV": -4.4, "upper_mark_eV": -0.5}, "Sc 3d": {"electrons_per_atom": 1.7, "centre_eV": -2.58, "lower_mark_eV": -4.4, "upper_mark_eV": -0.4}, "Pd 4d": {"electrons_per_atom": 9.4, "centre_eV": -2.62, "lower_mark_eV": -4.2, "upper_mark_eV": -0.9}}, "states_at_the_fermi_level_per_eV_per_atom": 0.47, "mean_states_per_eV_per_atom_in_ranges_from_the_fermi_level": {"−1.5 to 0 eV": 1.07, "−0.3 to 0 eV": 0.79, "0 to 0.3 eV": 0.29, "0 to 1.5 eV": 0.15}, "shares_at_the_fermi_level_percent": {"Pd 4d": 55, "Y 4d": 10, "Sc 3d": 9, "the rest": 26}, "states_at_the_fermi_level_per_eV_per_atom_of_its_element": {"Y 4d": 0.37, "Sc 3d": 0.33, "Pd 4d": 0.35}}, "structure": {"cell": {"a": 4.043, "c": 8.043}, "sites": [["Y", "1a", 0, 0, 0], ["Sc", "1b", 0, 0, 0.5], ["Pd", "1c", 0.5, 0.5, 0], ["Pd", "1d", 0.5, 0.5, 0.5], ["Pd", "4i", 0, 0.5, 0.2596]], "relaxed_in": "r²SCAN", "starting_structure": "a calculated one from the Alexandria database"}, "ground_state": {"method": "r²SCAN", "program": "our DFT code", "energy_above_hull_meV_per_atom": 4, "magnetic_order": "none"}, "notes_on_the_results": {"notes": ["Within 1.5 eV of the Fermi level the density of states, per eV and atom and averaged over about 0.1 eV, is highest (1.86) at the lower end of that range. Within 1.5 eV of the Fermi level it is lowest (0.044) at +1.45 eV."]}, "run_times": {"this_property": ["Our DFT code, r²SCAN single point with density of states (8 atoms, 405 k-points, 2,048-point k-mesh for the density of states): 50 s on 4 vCPUs (AMD EPYC)."]}}